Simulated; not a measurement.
{"fragment": "Al(CH3CH(CH2)CH3)2Cp", "formula": "AlC13H23", "abbreviations": {"CH3CH(CH2)CH3": "isobutyl, C4H9", "Cp": "cyclopentadienyl, C5H5"}, "face": "NiAl(110)", "about": "Part of a network of reactions for the thermal atomic layer deposition of NiAl on itself. The slab was cut from the crystal at rev-vdW-DF2's lattice (a = 2.881 Å), and is 6.2 Å thick, with its lowest 50% of atoms held and Al and Ni outermost. In rev-vdW-DF2 it had the lowest surface energy of 8 endings of 5 low-index faces that aren't polar, each in its smallest cell, at chemical potentials midway between those of the film's equilibria with its two neighbouring solids. In rev-vdW-DF2's tests of this slab with Cl, CO and an adatom, a finer k-mesh than the energies' moved an energy of adsorption by up to 0.02 eV (1.2%), a wider cell (where the site was the same) by 0.01 eV (1.1%), and more held layers by 0.04 eV (2.9%), where the percentages are of those energies' mean size.", "method": "Plane-wave PAW DFT. rev-vdW-DF2 made the structures and vibrations, from starts that learned potentials proposed, and r²SCAN+rVV10, optB88-vdW and RPBE are single points on those structures. optB88-vdW is close kin to rev-vdW-DF2, so their agreement shows little, and RPBE has no dispersion, so it binds large fragments too weakly. A star marks what is adsorbed. Each fragment is alone in its cell on a clean face, where a film that grows is crowded and rough. Energies are electronic, with no zero-point energy unless they say so. The slab is Al56Ni56, with its lowest 56 atoms held, in a cell of 1.64 nm² by 25 Å, with a dipole correction. Its k-mesh is 2×2 shifted for structures and 3×3 for energies, which are extrapolated from a Gaussian smearing of 0.2 eV. Each energy had a search for lower electronic states. rev-vdW-DF2's also tested for a magnet, and the other methods have spin only where it found one. Free molecules and solids were relaxed in rev-vdW-DF2 too, in cells and meshes of their own, and each method has one cutoff for them and the slab. Atoms count as bonded within 1.22 times the sum of their covalent radii plus 0.1 Å, and hollows of different stacking aren't told apart. Wavenumbers are with the slab held still, so by the reduced mass the stretch of a bond to one of its atoms is too low, by up to about half where that atom is much the lighter.", "search": "The learned potential PET-MAD relaxed 112 starts, which were made by docking it at random sites. It then tried 96 changes to the lowest. Another learned potential relaxed 144 more starts. DFT relaxed 4 of the proposed structures.", "known_errors": ["Against 9 binding energies of H, O and small molecules on Ru, Rh and Ir, derived from measurements, the mean absolute error was 0.33 eV (29% of the mean size) in rev-vdW-DF2, 0.49 (43%) in r²SCAN+rVV10, 0.33 (29%) in optB88-vdW and 0.29 (25%) in RPBE. In rev-vdW-DF2, all of them were too strong. RPBE's error is mostly that of NH₃ and two alkanes, which it binds too weakly or not at all. In rev-vdW-DF2, 7 differences between them of over 0.2 eV (0.61 on average) were 25% off, and 100% had the right sign. So rev-vdW-DF2 missed our pass mark (0.2 eV and 25%, with differences under 50% off and 85% right in sign). Trends between faces are barely tested. No measured case had a halogen, a precursor or a large ligand, or was on Mo or a compound.", "In all 26 whole reactions that were checked against tabulated enthalpies (of metal halides, carbonyls and RuO₄), all four methods put the way from the gaseous precursor to the film too far uphill, by a mean 1.6 to 1.9 eV a molecule (47% to 57% of the mean size). Their spread doesn't show this error, and how it's shared among the steps is unknown.", "A random 75 early fragments were searched again, about three times as hard and from another seed. In rev-vdW-DF2 that found a state over 0.1 eV lower (3% of a mean formation energy) in 6 of them, by at most 0.8 eV. The larger ones among them had had about 50 to 65 starts on PET-MAD, where later ones have 112."], "first_starts_that_became_something_else_on_PET-MAD": {"Al(CH3CH(CH2)CH3)2* + (Cp)*": 3, "Al(CH3CH(CH2)CH3)(Cp)* + CH3CH(CH2)CH3*": 2}, "adsorption_energy_eV": {"reaction": "Al(CH3CH(CH2)CH3)2Cp(g) → Al(CH3CH(CH2)CH3)2(Cp)*", "rev-vdW-DF2": -1.14, "r²SCAN+rVV10": -1.3, "optB88-vdW": -1.21, "RPBE": 0.88, "range": "2.18 eV, 192% of their mean size (0.16 eV without RPBE)", "signs": "differ, but only by RPBE's"}, "formation_energy_eV": {"reaction": "Al(solid) + 13 CH4(g) → Al(CH3CH(CH2)CH3)2(Cp)* + 14.5 H2(g)", "rev-vdW-DF2": 9.76, "r²SCAN+rVV10": 10.97, "optB88-vdW": 9.45, "RPBE": 13.74, "range": "4.29 eV, 39% of their mean size (1.52 eV without RPBE)", "signs": "agree"}, "desorption": {"about": "Whole, by detailed balance with an ideal gas, assuming that every collision sticks with no barrier, on 15 sites a nm². It may react sooner. The adsorbate's atoms vibrate harmonically on a rigid slab, with imaginary modes and those under 50 cm⁻¹ raised to that, which understates the entropy of what is loosely bound.", "°C": [200, 300, 400], "rev-vdW-DF2_zero_point_change_on_adsorbing_eV": -0.05, "free_energy_of_adsorption_at_10_Pa_eV": {"rev-vdW-DF2": [0.31, 0.62, 0.92], "r²SCAN+rVV10": [0.15, 0.46, 0.76], "optB88-vdW": [0.24, 0.54, 0.84]}, "log10_rate_constant_per_s": {"rev-vdW-DF2": [7.1, 9.1, 10.5], "r²SCAN+rVV10": [5.4, 7.7, 9.4], "optB88-vdW": [6.3, 8.5, 10.0], "range": [1.7, 1.4, 1.1]}, "unbound_at_this_structure_or_too_weakly_bound_for_a_rate_in": ["RPBE"]}, "in_rev-vdW-DF2": {"bonded": "Al to 1 Al and 1 Ni; C to 1 Ni; C to 1 Al", "bonds_to_the_slab_Å": {"Al1–Ni(s)": [2.54], "Al1–Al(s)": [3.01], "C32–Ni(s)": [2.31], "C34–Al(s)": [2.44]}, "own_bonds_Å": {"Al1–C2": 2.02, "C2–C5": 1.54, "C5–C7": 1.53, "C5–C11": 1.53, "Al1–C15": 2.02, "C15–C18": 1.54, "C18–C20": 1.53, "C18–C24": 1.53, "Al1–C28": 2.33, "C28–C30": 1.43, "C30–C32": 1.41, "C32–C34": 1.45, "C28–C36": 1.42, "C34–C36": 1.4}, "bader_charge_e": -0.1, "bader_charges_e": {"Al1": 2.01, "C2": -0.64, "C5": 0.06, "C7": 0.02, "C11": 0.02, "C15": -0.66, "C18": 0.08, "C20": 0.02, "C24": 0.02, "C28": -0.3, "C30": -0.1, "C32": -0.17, "C34": -0.27, "C36": -0.04}, "work_function_eV": {"clean": 4.87, "with_it": 4.49}, "d_band_centre_of_the_bonded_atoms_when_clean_eV": -1.54, "largest_move_of_a_slab_atom_Å": 0.13, "wavenumbers_cm-1": "28 38 46 55 64 74 79 85 101 109 117 132 138 143 163 175 193 216 231 234 240 255 274 300 337 372 386 410 414 558 569 577 598 615 659 704 733 765 800 801 808 818 842 869 894 898 925 930 939 940 957 985 995 999 1022 1039 1041 1049 1102 1136 1142 1152 1153 1184 1186 1213 1276 1296 1297 1304 1335 1339 1342 1347 1352 1362 1371 1384 1400 1406 1422 1428 1432 1437 1443 1445 1449 1454 2688 2803 2860 2869 2873 2892 2904 2910 2917 2926 2928 2972 2982 2985 2987 2990 2992 2999 3003 3070 3085 3115 3136", "structure_Å": "Al1 0.00 0.00 2.31; C2 0.40 1.76 3.23; H3 0.58 1.50 4.30; H4 1.38 2.11 2.85; C5 -0.61 2.91 3.18; H6 -0.88 3.09 2.10; C7 -1.92 2.61 3.90; H8 -2.43 1.73 3.47; H9 -2.61 3.46 3.83; H10 -1.74 2.40 4.97; C11 0.00 4.22 3.69; H12 -0.71 5.06 3.61; H13 0.90 4.49 3.11; H14 0.30 4.12 4.75; C15 -1.59 -1.08 2.93; H16 -2.47 -0.40 2.87; H17 -1.79 -1.83 2.14; C18 -1.63 -1.80 4.29; H19 -0.74 -2.46 4.37; C20 -2.86 -2.70 4.38; H21 -2.88 -3.44 3.57; H22 -3.79 -2.10 4.31; H23 -2.89 -3.25 5.34; C24 -1.60 -0.82 5.46; H25 -2.49 -0.17 5.44; H26 -0.72 -0.16 5.45; H27 -1.60 -1.35 6.43; C28 1.62 -1.26 3.41; H29 0.93 -1.02 4.23; C30 1.70 -2.54 2.78; H31 0.98 -3.34 2.86; C32 2.95 -2.61 2.13; H33 3.44 -3.57 1.86; C34 3.65 -1.37 2.37; H35 4.72 -1.22 2.20; C36 2.83 -0.56 3.17; H37 3.08 0.43 3.53; Al(s) -1.55 0.97 -0.08; Ni(s) 0.75 0.10 -0.12; Ni(s) 3.17 -3.20 -0.09; Al(s) 3.16 -0.64 0.09"}, "doubts": ["Some of these results are doubtful; see the notes after them."], "notes_on_the_results": {"doubts": ["In DFT 3 of its 4 starts didn't stay whole, and the lowest of those became Al(CH3CH(CH2)CH3)2* + (Cp)*, so this minimum may be a high and short-lived one, whose energy is no guide to how strongly the face binds it."]}, "run_times": ["a search for a fragment's poses with the learned potential PET-MAD (149 atoms): 1,976 s on 16 vCPUs (AMD EPYC).", "relaxations with a learned potential, and not DFT (149 atoms): 25 s on one shared H100.", "rev-vdW-DF2 relaxation of a slab, 5 runs (112 to 149 atoms): 39 to 1,391 s each on 16 vCPUs (AMD EPYC, Intel Xeon).", "rev-vdW-DF2 single point on a slab, with a search for lower electronic states, 3 runs (112 to 149 atoms): 30 to 490 s each on 16 vCPUs (AMD EPYC).", "r²SCAN+rVV10 single point on a slab, with a search for lower electronic states, 2 runs (112 to 149 atoms): 181 to 349 s each on 16 vCPUs (AMD EPYC).", "optB88-vdW single point on a slab, with a search for lower electronic states, 2 runs (112 to 149 atoms): 49 to 207 s each on 16 vCPUs (AMD EPYC, Intel Xeon).", "RPBE single point on a slab, with a search for lower electronic states, 2 runs (112 to 149 atoms): 39 to 84 s each on 16 vCPUs (AMD EPYC).", "rev-vdW-DF2 force constants of an adsorbate by finite differences in the DFT code, 7 runs (149 atoms): 1,001 to 1,390 s each on 16 vCPUs (AMD EPYC)."]}